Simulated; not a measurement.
{"formula": "ZrS3", "space_group": "P2_1/m", "property": "lattice thermal conductivity", "of": {"temperature_K": 600}, "method": {"name": "the phonons' Boltzmann equation with three-phonon, four-phonon and isotope scattering, and wave-like tunnelling between branches, on forces from r²SCAN+rVV10", "program": "The DFT code, phono3py 4.13 and FourPhonon 1.3, with our own scripts for the force constants", "known_error": "In our test of r²SCAN+rVV10 near 300 K on 14 crystals of layers or chains, and none of molecules, it was typically a factor of 1.4 from the measured value, and mostly too high."}, "notes": ["The conductivity is a mean over directions, for the perfect lattice as it is at 0 K, whether or not that survives to this temperature.", "The force constants were fitted to the forces in 178 randomly displaced supercells, with Born charges found by perturbation theory with r²SCAN.", "Across weak bonds the value is the least sure: in three layered crystals, other random supercells moved it by 11 to 24%, and the ratio of the best direction to the worst by up to 37%.", "The strongest bonds set the cubic forces' share, which says little of a loosely held atom.", "The carriers' medians are weighted by the heat that each mode carries, and that of the free path needn't be the product of the other two. These medians follow whichever modes still carry the heat, so more scattering can raise them.", "The carriers' speed along a direction is only its part that way, and the figures that name no direction are of the mean.", "Branches are counted from the lowest at each wavevector.", "The phonons' mesh has 1,309 wavevectors, and a listed mode's share of the heat is that of all its equivalent wavevectors together. The modes nearest Γ also stand for the longer waves that the mesh misses, so their shares, and those of the lowest frequencies, depend on the mesh. The four-phonon rates are sampled at random, so the lifetime and share of a mode that is scattered mostly that way can be far off.", "Tunnelling between branches is in the conductivity, and is left out of the shares of the heat and of the medians. Tunnelling isn't calculated again for any figure in grains, with one isotope or without four-phonon scattering.", "The grains' walls are taken to scatter every phonon.", "Wavevectors q are in the reciprocal axes of the conventional cell.", "The remaining notes are on the crystal's structure and ground state.", "The gap in r²SCAN+rVV10 is typically 20 to 30% too narrow, by our tests."], "structure": {"cell": {"a": 5.147, "b": 3.637, "c": 9.014, "beta": 97.38}, "sites": [["Zr", "2e", 0.2153, 0.25, 0.3453], ["S", "2e", 0.0274, 0.25, 0.8284], ["S", "2e", 0.626, 0.25, 0.8316], ["S", "2e", 0.7375, 0.25, 0.4456]], "relaxed_in": "r²SCAN+rVV10", "starting_structure": "a calculated one from the Materials Project"}, "values": {"conductivity_W_per_m_K": 5.5, "conductivity_by_axis_W_per_m_K": {"a": 5.2, "b": 10, "c": 0.95}, "principal_conductivities_W_per_m_K": [0.89, 5.2, 10], "isotopically_pure_conductivity_W_per_m_K": 5.5, "conductivity_in_100_nm_grains_W_per_m_K": 3.8, "lattice_thermal_diffusivity_mm2_per_s": 2.8, "isochoric_heat_capacity_MJ_per_m3_K": 1.92, "heat_carriers": {"median_free_path_nm": 29, "median_speed_km_per_s": 2.9, "median_lifetime_ps": 8.8, "percent_of_heat_capacity_that_carries_half_the_heat": 1.5}, "heat_carriers_along_the_best_direction": {"median_speed_km_per_s": 2.8, "median_lifetime_ps": 8.4, "percent_of_heat_capacity_that_carries_half_the_heat": 0.97}, "heat_carriers_along_the_worst_direction": {"median_speed_km_per_s": 1.8, "median_lifetime_ps": 28, "percent_of_heat_capacity_that_carries_half_the_heat": 0.09}, "frequency_below_which_heat_is_carried_cm-1": {"50%": 62, "90%": 157}, "percent_of_heat_by_frequency_cm-1": {"0 to 25": 11, "25 to 50": 31, "50 to 75": 19, "75 to 100": 14, "100 to 125": 9, "125 to 150": 4, "150 to 175": 5, "175 to 200": 2, "200 to 225": 1, "over 225": 4}, "percent_of_heat_by_branch": {"1": 20, "2": 26, "3": 31, "4": 5, "5": 2, "6": 1, "7 to 24": 14}, "modes_that_carry_the_most_heat": [{"branch": 3, "at": "q = (0, 1/17, 0)", "equivalent_wavevectors": 2, "frequency_cm-1": 35, "speed_km_per_s": 6.4, "lifetime_ps": 71, "percent_of_heat": 3.8}, {"branch": 3, "at": "q = (0, 1/17, 1/7)", "equivalent_wavevectors": 4, "frequency_cm-1": 38, "speed_km_per_s": 5.8, "lifetime_ps": 34, "percent_of_heat": 2.6}, {"branch": 3, "at": "q = (1/11, 1/17, 0)", "equivalent_wavevectors": 4, "frequency_cm-1": 43, "speed_km_per_s": 5.4, "lifetime_ps": 35, "percent_of_heat": 2.5}, {"branch": 2, "at": "q = (1/11, 0, 0)", "equivalent_wavevectors": 2, "frequency_cm-1": 17, "speed_km_per_s": 2.9, "lifetime_ps": 180, "percent_of_heat": 2.1}, {"branch": 2, "at": "q = (0, 1/17, 0)", "equivalent_wavevectors": 2, "frequency_cm-1": 16, "speed_km_per_s": 3.0, "lifetime_ps": 180, "percent_of_heat": 2.1}, {"branch": 3, "at": "q = (1/11, 1/17, −1/7)", "equivalent_wavevectors": 4, "frequency_cm-1": 44, "speed_km_per_s": 5.2, "lifetime_ps": 33, "percent_of_heat": 2.0}, {"branch": 1, "at": "q = (0, 1/17, 1/7)", "equivalent_wavevectors": 4, "frequency_cm-1": 18, "speed_km_per_s": 2.7, "lifetime_ps": 88, "percent_of_heat": 1.4}, {"branch": 3, "at": "q = (1/11, 1/17, 1/7)", "equivalent_wavevectors": 4, "frequency_cm-1": 46, "speed_km_per_s": 5.1, "lifetime_ps": 25, "percent_of_heat": 1.3}], "heat_capacity_weighted_anharmonic_linewidth_percent_of_frequency": 2.8, "that_linewidth_without_four_phonon_scattering_percent": 1.8, "cubic_forces_at_classical_thermal_displacements_percent_of_harmonic": 23, "four_phonon_percent_of_heat_carrying_phonons_scattering": 16, "tunnelling_percent_of_conductivity": 3}, "ground_state": {"method": "r²SCAN+rVV10", "program": "dft", "energy_above_hull_meV_per_atom": 0, "magnetic_order": "none"}, "notes_on_the_results": {"notes": ["The direction of the lowest principal value lies 1° from the normal to a and b.", "The conductivity would be 25% higher without four-phonon scattering, and 3% lower in the relaxation-time approximation.", "Our own correction for the longest sound waves, which phono3py's mesh samples poorly, gives 10% of the conductivity.", "A separate calculation of its harmonic spectrum, by frozen waves, found no imaginary mode at its own wavevectors."]}, "run_times": {"this_property": ["Drawing of randomly displaced supercells: 1 s on 4 vCPUs (AMD EPYC).", "r²SCAN+rVV10 single point, 128 runs: from 7 s (24 atoms, 16 k-points) to 55 s (40 atoms, 12 k-points) on 16 vCPUs, summing to 41 min.", "r²SCAN+rVV10 single point, 54 runs: from 31 s (24 atoms, 12 k-points) to 1.8 min (32 atoms, 2×2×2 k-mesh) on 4 vCPUs (Intel Xeon), summing to 48 min.", "r²SCAN DFPT permittivity and Born charges with their ground state (8 atoms, 96 k-points, 640-point k-mesh for the field's response in a reduced basis): 3.6 min on 16 vCPUs (Intel Xeon).", "phono3py and FourPhonon, phonon Boltzmann transport with three-phonon scattering and randomly sampled four-phonon processes, after a fit of force constants to given forces (8 atoms, 1,309 three-phonon q-points): 6.3 min on 16 vCPUs (AMD EPYC).", "Together these used 17 vCPU-hours."]}}